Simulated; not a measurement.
{"formula": "C6H14N4O6Zn", "space_group": "P-1", "property": "spin–orbit splittings at the band edges", "method": {"name": "r²SCAN with spin–orbit coupling", "program": "dft", "known_error": "In our tests on 11 semiconductors with no atom heavier than tellurium, r²SCAN's split-off energies were typically 5% under the measured ones (in Carrier and Wei, arXiv:cond-mat/0403409), while its gaps are usually too narrow, and its spin splittings have had only one test against measurement (Sakano et al., arXiv:1205.3005)."}, "notes": ["The bands, and so the gap, were made self-consistent with spin–orbit coupling, with no atom moved.", "The crystal has an inversion, which with time reversal keeps every level twofold, so no band's spins are split.", "Coordinates of k are in the reciprocal axes of the conventional cell.", "The remaining notes are on the crystal's structure and ground state.", "In a crystal of molecules, the gap in r²SCAN+rVV10 was typically 35 to 45% narrower than by G₀W₀ in our tests."], "structure": {"cell": {"a": 7.29, "b": 7.783, "c": 10.502, "alpha": 81.98, "beta": 75.67, "gamma": 70.52}, "sites": [["Zn", "2i", 0.2379, 0.2355, 0.2438], ["C", "2i", 0.0607, 0.9558, 0.6654], ["C", "2i", 0.2192, 0.5644, 0.0682], ["C", "2i", 0.2354, 0.1209, 0.9124], ["C", "2i", 0.2385, 0.4164, 0.6004], ["C", "2i", 0.2809, 0.3775, 0.4584], ["C", "2i", 0.4383, 1.0076, 0.8465], ["O", "2i", -0.0016, 0.1619, 0.2544], ["O", "2i", 0.1239, 0.4594, 0.136], ["O", "2i", 0.2029, 0.2627, 0.4318], ["O", "2i", 0.3906, 0.4466, 0.3723], ["O", "2i", 0.4483, 0.925, 0.2394], ["O", "2i", 0.5066, 0.1648, 0.1209], ["N", "2i", 0.0639, 0.8847, 0.3685], ["N", "2i", 0.1992, 0.6191, 0.9447], ["N", "2i", 0.2576, 0.923, 0.616], ["N", "2i", 0.3372, 0.6228, 0.1184], ["H", "2i", 0.0099, 0.7985, 0.4375], ["H", "2i", 0.0913, 0.5953, 0.9112], ["H", "2i", 0.1026, 0.39, 0.6567], ["H", "2i", 0.129, 0.119, 0.8555], ["H", "2i", 0.211, 0.8578, 0.3286], ["H", "2i", 0.1897, 0.0655, 1.012], ["H", "2i", 0.2297, 0.2622, 0.9133], ["H", "2i", 0.2677, 0.7087, 0.8935], ["H", "2i", 0.2299, 0.5565, 0.6094], ["H", "2i", 0.3013, 1.0078, 0.5415], ["H", "2i", 0.3499, 0.7951, 0.6293], ["H", "2i", 0.3679, 0.5672, 0.2071], ["H", "2i", 0.3632, 0.3279, 0.6431], ["H", "2i", 0.4144, 0.7021, 0.0607]], "relaxed_in": "r²SCAN+rVV10", "starting_structure": "a measured one from the Crystallography Open Database"}, "values": {"r²SCAN_gap_without_the_coupling_eV": 5.45, "r²SCAN_gap_with_the_coupling_eV": 5.45, "valence_top_at": "near k = (0.17, 0.08, 0.42)", "conduction_bottom_at": "Γ", "valence_spin_splitting_meV": 0, "valence_spin_splitting_coefficient_α_eV_Å": 0, "conduction_spin_splitting_meV": 0, "conduction_spin_splitting_coefficient_α_eV_Å": 0}, "ground_state": {"method": "r²SCAN+rVV10", "program": "dft", "energy_above_hull_meV_per_atom": 66, "magnetic_order": "none"}, "notes_on_the_results": {"notes": ["Without the coupling, neither edge is a threefold level that lies clear of the other bands, so no split-off energy is given.", "The remaining notes are on the crystal's structure and ground state.", "Its volume ends 8% smaller than in the measured structure from which it began. The calculation leaves out thermal and zero-point expansion."]}, "run_times": {"this_property": ["r²SCAN single point, 2 runs (62 atoms): 11 s (18 k-points) and 46 s (75 k-points) on 16 vCPUs (Intel Xeon).", "r²SCAN single point with band energies, 2 runs (62 atoms, 18 k-points): 13 s (bands at 22 k-points) and 43 s (bands at 93 k-points) on 16 vCPUs (Intel Xeon).", "r²SCAN+SOC single point with band energies (62 atoms, 18 k-points, with a search for the band edges over many further k-points): 47 s on 16 vCPUs (Intel Xeon).", "Together these used 43 vCPU-minutes."]}}